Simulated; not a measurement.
{"formula": "Ba3MgTe2O9", "space_group": "P-3m1", "property": "optical response and colour of a metal", "method": {"name": "r²SCAN", "program": "dft", "known_error": "In our tests on 21 metals, its reflectance near 633 nm missed the measured one by 4 percentage points in the median, but by 19 to 28 in copper, TiN and AuAl₂, and in an earlier test by 38 in VN."}, "notes": ["The spectrum is that of independent particles, without local fields or spin–orbit coupling. The free electrons' damping isn't calculated, but taken as 0.1 eV. The transitions between bands are smeared by 0.1 eV, and their lifetimes, which would smooth peaks and dips, are left out.", "A reflectance is a flat surface's at normal incidence, and the colour is that of its mirror reflection in daylight. They and ε are means over polarisations. The film is free-standing and has that mean ε, and the sunlight is AM1.5G. The sphere is far smaller than the wavelength, and a value for a range is a mean over photon energy. The dip is the lowest clear local minimum from 390 to 750 nm, and its place is only rough."], "caution": "Some of these results are doubtful; see the notes after them.", "values": {"unscreened_plasma_energy_of_free_electrons_eV": null, "polarisation_of_plasmon_and_onset": "none, as they are those of the mean ε", "lowest_plasmon_eV": null, "interband_onset_eV": null, "reflectance_percent": {"450 nm": 10, "550 nm": 7, "633 nm": 11, "650 nm": 15}, "permittivity_at_633_nm": {"ε1": 1.9, "ε2": 1.1}, "dip_in_reflectance": {"wavelength_nm": 570, "reflectance_percent": 6}, "interband_ε2": {"0.5 eV": 9.9, "0.75 eV": 7.9, "1 eV": 8.8, "1.25 eV": 9.6, "1.5 eV": 3.1, "2 eV": 1.0, "3 eV": 0.68, "5 eV": 1.3}, "colour_CIELAB": {"L*": 32, "a*": 9, "b*": -8, "C*": 12}, "sunlight_absorbed_by_an_opaque_piece_percent": 75, "daylight_through_a_10_nm_film_percent": 91, "width_of_hyperbolic_range_eV": 0.0, "absorption_of_a_small_sphere_in_water_um2_per_um3": {"400 to 700 nm": 5.3, "700 to 1350 nm": 17}, "mean_interband_ε2_from_800_to_2500_nm": 7.9}, "structure": {"cell": {"a": 5.878, "c": 7.197}, "sites": [["Ba", "1a", 0, 0, 0], ["Ba", "2d", "1/3", "2/3", 0.3327], ["Mg", "1b", 0, 0, 0.5], ["Te", "2d", "1/3", "2/3", 0.8192], ["O", "3e", 0.5, 0, 0], ["O", "6i", 0.1729, 0.8271, 0.6682]], "relaxed_in": "r²SCAN", "starting_structure": "a calculated one from the Alexandria database"}, "ground_state": {"method": "r²SCAN", "program": "dft", "energy_above_hull_meV_per_atom": 96, "magnetic_order": "none"}, "notes_on_the_results": {"notes": ["In this method it is a semimetal, whose few free carriers depend on how the Fermi level is smeared. Their plasma energy comes out about 0.4 eV (0.5 across c and 0.0 along c), which is too rough to count as a value, and the plasmon gets none either.", "Up to 8 eV, the mean ε₂ of the transitions between bands has local peaks of 11 at 1.1 eV and 2.2 at 4.4 eV. It is already over 1 at 0.3 eV, the lowest energy that is looked at, so no onset is given. But it falls under 1 higher up. Counting only energies below 5 eV, it stays there longest from 2.03 eV, and that stretch ends at 3.87 eV.", "At 633 nm, depending on the polarisation, it reflects 8% across c and 16% along c, a contrast of 7 points by the unrounded values.", "Between 0.5 and 5 eV, a small sphere of it in water absorbs with its most prominent peak at 1.59 eV, where its cross-section for each volume is 37 μm² per μm³ and ε is −2.3 + 2.7i for the polarisation that absorbs most. The sphere's plasmon needs ε₁ near −3.5 and a small ε₂.", "From 1.18 eV to 1.88 eV, ε₁ is negative for one polarisation and positive for another. But to count as hyperbolic it has to be larger in size than ε₂ in both, and no such range is 0.05 eV wide. Within that stretch it comes nearest at 1.52 eV, where ε is −3.1 + 3.5i across c and 4.9 + 1.8i along c.", "The remaining notes are on the crystal's structure and ground state.", "The ground state's bands, in r²SCAN, touch or overlap only slightly, and that functional can close a real gap."]}, "run_times": {"this_property": ["r²SCAN single point with independent-particle optics (15 atoms, 288 k-points, 146 bands, k·p interpolation between the k-points): 62 s on 4 vCPUs (AMD EPYC)."]}}